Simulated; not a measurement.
{"formula": "La2NiRhBi4", "space_group": "P-4m2", "property": "optical response and colour of a metal", "method": {"name": "r²SCAN+rVV10", "program": "dft", "known_error": "In our tests on 21 metals, its reflectance near 633 nm missed the measured one by 4 percentage points in the median, but by 19 to 28 in copper, TiN and AuAl₂, and in an earlier test by 38 in VN."}, "notes": ["The spectrum is that of independent particles, without local fields or spin–orbit coupling. The free electrons' damping isn't calculated, but taken as 0.1 eV. The transitions between bands are smeared by 0.1 eV, and their lifetimes, which would smooth peaks and dips, are left out.", "A reflectance is a flat surface's at normal incidence, and the colour is that of its mirror reflection in daylight. They and ε are means over polarisations. The film is free-standing and has that mean ε, and the sunlight is AM1.5G. The sphere is far smaller than the wavelength, and a value for a range is a mean over photon energy. The dip is the lowest clear local minimum from 390 to 750 nm, and its place is only rough.", "r²SCAN+rVV10 misplaces the f levels of La, so the transitions from or to them are unreliable.", "The lowest plasmon is taken as the first energy at which ε₁ rises through zero with an ε₂ under 2, or under 5 if that zero is sharp. The strongest peak of energy loss can lie far higher. Over 8 eV ε₁ often grazes zero, so the plasmon can be many eV wide, and another zero could have counted. Its energy hasn't been tested against measurement."], "values": {"unscreened_plasma_energy_of_free_electrons_eV": 4.18, "least_unscreened_plasma_energy_over_polarisations_eV": 2.33, "polarisation_of_plasmon_and_onset": "across c", "lowest_plasmon_eV": 13.61, "interband_onset_eV": null, "reflectance_percent": {"450 nm": 41, "550 nm": 49, "633 nm": 52, "650 nm": 53}, "permittivity_at_633_nm": {"ε1": -2.8, "ε2": 12}, "dip_in_reflectance": {"wavelength_nm": 400, "reflectance_percent": 39}, "interband_ε2": {"0.5 eV": 118, "0.75 eV": 52, "1 eV": 22, "1.25 eV": 14, "1.5 eV": 12, "2 eV": 11, "3 eV": 9.3, "5 eV": 9.3}, "plasmonic_quality_−ε1/ε2_at_633_nm": 0.24, "colour_CIELAB": {"L*": 75, "a*": 0, "b*": 8, "C*": 8}, "sunlight_absorbed_by_an_opaque_piece_percent": 41, "daylight_through_a_10_nm_film_percent": 39, "width_of_hyperbolic_range_eV": 0.0, "absorption_of_a_small_sphere_in_water_um2_per_um3": {"400 to 700 nm": 21, "700 to 1350 nm": 6.5}, "mean_interband_ε2_from_800_to_2500_nm": 36}, "structure": {"cell": {"a": 4.606, "c": 9.93}, "sites": [["La", "2g", 0, 0.5, 0.233], ["Ni", "1a", 0, 0, 0], ["Rh", "1b", 0.5, 0.5, 0], ["Bi", "1c", 0.5, 0.5, 0.5], ["Bi", "1d", 0, 0, 0.5], ["Bi", "2g", 0, 0.5, 0.8588]], "relaxed_in": "r²SCAN+rVV10", "starting_structure": "a calculated one from the Open Quantum Materials Database"}, "ground_state": {"method": "r²SCAN+rVV10", "program": "dft", "energy_above_hull_meV_per_atom": 72, "magnetic_order": "none"}, "notes_on_the_results": {"notes": ["The free electrons' plasma energy is 4.18 eV (4.8 across c and 2.3 along c). The plasmon is given for light polarised across c, where the crystal conducts best. That polarisation's ε₁ first rises through zero at 3.09 eV, but with an ε₂ of 8.6 that is too damped to count as a plasmon. The lowest zero that is sharp, or has little loss, is the plasmon at 13.61 eV.", "Up to 8 eV, the mean ε₂ of the transitions between bands has a local peak of 12 at 3.8 eV. For light polarised across c, the ε₂ of the transitions between bands is already over 1 at 0.3 eV, the lowest energy that is looked at, so no onset is given. A clear window, in which it stays under 1 just above the plasmon, is looked for only where the plasmon lies under 5 eV.", "At 633 nm, by axis, ε is −6.9 + 12i across c and 5.6 + 10i along c. Depending on the polarisation, it reflects 60% across c and 37% along c, a contrast of 23 points.", "The absorption of a small sphere of it in water has no strong, clear peak between 0.5 and 5 eV, but rises to 56 μm² per μm³ by 5 eV. The sphere's plasmon needs ε₁ near −3.5 and a small ε₂.", "From 1.18 eV to 3.09 eV, ε₁ is negative for one polarisation and positive for another, and that is the widest of several such stretches. But to count as hyperbolic it has to be larger in size than ε₂ in both, and no such range is 0.05 eV wide. Within that stretch it comes nearest at 1.99 eV, where ε is −6.7 + 12i across c and 5.9 + 10i along c."]}, "run_times": {"this_property": ["r²SCAN+rVV10 single point with independent-particle optics (8 atoms, 294 k-points, 147-point k-mesh for the optics, 153 bands, k·p interpolation between the k-points): 1.9 min on 4 vCPUs (AMD EPYC)."]}}